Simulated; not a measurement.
{"formula": "Ga2AlCrSe6", "space_group": "C2/c", "property": "band gap", "method": {"name": "HSE06, without phonons or spin–orbit coupling", "program": "dft", "known_error": "In our tests on 44 magnetic insulators of 3d metals, HSE06 missed the measured gap, mostly an edge of absorption, by 0.7 eV on average, and was usually too wide."}, "notes": ["Whether the gap is direct is judged in the zone of the magnetic cell, which is twice as large as the crystal's primitive cell and folds its bands.", "HSE06 can open a false gap in a magnetic chalcogenide, pnictide or intermetallic compound of V, Cr, Fe, Co or Ni that is really a metal, or make a real gap far too wide: in one of our tests three times the measured one.", "The remaining notes are on the crystal's structure and ground state.", "r²SCAN can choose the wrong magnetic order, or give one to a crystal that really has none."], "values": {"band_gap_eV": 1.44, "gap_type": "indirect", "least_direct_gap_eV": 1.58}, "structure": {"cell": {"a": 12.277, "b": 11.283, "c": 6.539, "beta": 100.63}, "sites": [["Ga", "8f", 0.1814, 0.0936, 0.2971], ["Al", "4e", 0, 0.7589, 0.25], ["Cr", "4e", 0, 0.4116, 0.25], ["Se", "8f", 0.1103, 0.4137, 0.6224], ["Se", "8f", 0.1228, 0.2676, 0.1004], ["Se", "8f", 0.1291, 0.091, 0.6302]], "relaxed_in": "r²SCAN", "starting_structure": "a calculated one from the Alexandria database"}, "ground_state": {"method": "r²SCAN", "program": "dft", "energy_above_hull_meV_per_atom": 79, "band_gap_eV": 0.91, "magnetic_order": "antiferromagnetic"}, "run_times": {"this_property": ["HSE06 single point with band energies (40 atoms, 6 k-points, bands at 8 k-points, spin-polarised): 1.8 min on 32 vCPUs (AMD EPYC)."]}}